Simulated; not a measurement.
{"formula": "Na6(PO4)2·H2O", "space_group": "C2/c", "property": "large polarons", "method": {"name": "r²SCAN, by Fröhlich's model and Feynman's solution of it, from the band masses, the Born charges and the vibrations at Γ", "program": "dft", "known_error": "In our tests on six simple semiconductors and halides, the electrons' coupling lay within 20% of the value that follows from measurements in five (listed by Devreese, arXiv:cond-mat/0004497) and was half of it in CuCl (whose measured phonon we took from memory), and holes, edges of d or f bands and compounds of Pb, Bi or Po weren't tested."}, "notes": ["Masses are in electron masses, at the polar phonons' energy from each band edge, and α is the Fröhlich coupling. The model leaves out short-range forces, which can trap a carrier whatever its α.", "The remaining notes are on the crystal's structure and ground state.", "The gap in r²SCAN is typically 20 to 30% too narrow, by our tests."], "structure": {"cell": {"a": 9.544, "b": 5.396, "c": 16.846, "beta": 102.96}, "sites": [["Na", "8f", -0.0011, 0.0948, 0.0983], ["Na", "8f", 0.1485, 0.3316, 0.7845], ["Na", "8f", 0.1837, 0.4731, 0.952], ["H", "8f", 0.0834, 0.1513, 0.2717], ["P", "8f", 0.1576, 0.3872, 0.6132], ["O", "4e", 0, 0.0425, 0.25], ["O", "8f", 0.0314, 0.4785, 0.6487], ["O", "8f", 0.1015, 0.2332, 0.5351], ["O", "8f", 0.2454, 0.3884, 0.0936], ["O", "8f", 0.2428, 0.2819, 0.3238]], "relaxed_in": "r²SCAN", "starting_structure": "a measured one from the Crystallography Open Database"}, "values": {"electron_frohlich_coupling": 3.69, "electron_polaron_binding_meV": 196, "electron_polaron_mass_m_e": 1.1, "hole_frohlich_coupling": null, "hole_polaron_binding_meV": null, "hole_polaron_mass_m_e": null, "mean_longitudinal_polar_phonon_meV": 50}, "ground_state": {"method": "r²SCAN", "program": "dft", "energy_above_hull_meV_per_atom": 0, "magnetic_order": "none"}, "notes_on_the_results": {"notes": ["ε∞ is 2.30 and ε₀ is 7.57, and 1/ε∞ − 1/ε₀, as a mean over directions, is 0.299. The longitudinal polar modes that screen most lie between 21 and 136 meV. One mean stands for them only roughly.", "Electrons, at Γ: the conductivity mass is 0.50, and α uses ⟨√m⟩² = 0.50. Summed over the polar modes, α is 3.69, and with a mean phonon of 50 meV the length √(ħ/2mω) is 12.4 Å. The polaron is bound by 196 meV, and its mass is 1.1.", "Holes, at Γ: the conductivity mass is 9.6, and α uses ⟨√m⟩² = 16, over 3 bands. Summed over the polar modes, α is 20.49, and with a mean phonon of 51 meV the length √(ħ/2mω) is 2.2 Å. The polaron is bound by 2430 meV, and its mass is 42000. The bands' mixing, which is left out, would make the polaron heavier. By direction and band, the masses run from about 6.2 to 120 or more, so one mass stands for them only roughly. The polaron's binding and mass are unsure, since so strongly coupled a carrier may well trap itself and hop, which a large polaron's model doesn't describe. None of these numbers for the holes counts as a value, since in r²SCAN another valley, or a flat stretch of the band, lies within 0.05 eV of their edge, and the model leaves that out."]}, "run_times": {"this_property": ["r²SCAN DFPT Γ-point phonons, permittivity and Born charges with their ground state (38 atoms, 24 k-points): 48 min on 16 vCPUs (Intel Xeon).", "r²SCAN single point with band energies, 4 runs (38 atoms, 24 k-points): from 9 s (bands at 37 k-points) to 30 s (bands at 105 k-points) on 16 vCPUs, summing to 61 s.", "Together these used 13 vCPU-hours."]}}